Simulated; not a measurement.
{"formula": "BaUSi2O8", "space_group": "Cmcm", "property": "Seebeck coefficient against doping and temperature", "of": {"carriers": "holes"}, "method": {"name": "Boltzmann equation at a constant relaxation time, on r²SCAN's bands with spin–orbit coupling", "program": "The DFT code and BoltzTraP2 26.3.1", "known_error": "In our only tests with gaps over 1 eV in r²SCAN, on three oxides and TiCoSb, whose gaps reach 2.2 eV, it fell short of all 14 measured coefficients, typically by a third. Our checks add no k-points between the lines that a note describes, so a value can occasionally be off by several times what they show, above all where many bands cross near an edge, as in a supercell."}, "notes": ["Each mass is that of one parabolic band with as many holes and the same conductivity or Seebeck coefficient.", "The values without an axis are for grains of all orientations side by side.", "While one sign of carrier conducts, the coefficient depends on how the relaxation time changes with energy, and not on its length. The second set of values has scattering in proportion to the density of states, which in doped crystals missed measurements by more, nearly always falling short, and sometimes had the wrong sign.", "Doping only moves the Fermi level in the static crystal's bands, which is crude at 10²¹ per cm³. Phonon drag and polarons are left out, and whether the crystal can be so doped or so heated isn't calculated.", "The remaining notes are on the crystal's structure and ground state.", "Where empty 5f levels set the gap, that in r²SCAN can be far narrower than a hybrid functional's, and we haven't tested it against measurement.", "With spin–orbit coupling a gap in r²SCAN is usually too narrow, so it needn't be nearer the real one than the gap without."], "caution": "Some of these results are doubtful; see the notes after them.", "values": {"net_doping_per_cm3": [1e+18, 1e+19, 1e+20, 1e+21], "seebeck_coefficient_microvolt_per_K": {"300 K": [744, 546, 348, 154], "600 K": [785, 586, 388, 185], "900 K": [801, 603, 404, 201]}, "seebeck_coefficient_with_scattering_by_density_of_states_microvolt_per_K": {"300 K": [723, 525, 327, 136], "600 K": [772, 574, 375, 174], "900 K": [800, 602, 403, 203]}, "seebeck_coefficient_by_axis_microvolt_per_K": {"a": {"300 K": [754, 555, 357, 159], "600 K": [788, 589, 390, 187], "900 K": [799, 601, 402, 198]}, "b": {"300 K": [699, 501, 304, 128], "600 K": [771, 573, 375, 178], "900 K": [794, 596, 397, 196]}, "c": {"300 K": [723, 525, 326, 131], "600 K": [775, 577, 378, 179], "900 K": [820, 622, 424, 228]}}, "conductivity_over_relaxation_time_1e18_per_ohm_m_s": {"300 K": [0.0031, 0.031, 0.3, 2.8], "600 K": [0.0022, 0.022, 0.22, 2.0], "900 K": [0.0016, 0.016, 0.16, 1.5]}, "conductivity_over_relaxation_time_by_axis_1e18_per_ohm_m_s": {"a": {"300 K": [0.0071, 0.071, 0.71, 6.7], "600 K": [0.0053, 0.053, 0.52, 4.9], "900 K": [0.0039, 0.039, 0.39, 3.6]}, "b": {"300 K": [0.00096, 0.0095, 0.091, 0.65], "600 K": [0.00054, 0.0054, 0.053, 0.47], "900 K": [0.00038, 0.0038, 0.038, 0.34]}, "c": {"300 K": [0.0011, 0.011, 0.11, 0.93], "600 K": [0.0007, 0.0069, 0.069, 0.61], "900 K": [0.00052, 0.0052, 0.052, 0.48]}}, "fermi_level_below_the_valence_band_top_eV": {"300 K": [-0.17, -0.11, -0.05, 0.02], "600 K": [-0.39, -0.27, -0.15, -0.02], "900 K": [-0.62, -0.44, -0.26, -0.07]}, "conductivity_mass_in_electron_masses": {"300 K": [9.2, 9.2, 9.3, 10], "600 K": [13, 13, 13, 14], "900 K": [18, 18, 18, 19]}, "seebeck_mass_in_electron_masses": {"300 K": [7.0, 7.0, 6.9, 6.3], "600 K": [4.8, 4.8, 4.7, 4.2], "900 K": [3.6, 3.6, 3.6, 3.2]}, "highest_power_factor_over_relaxation_time_1e10_W_per_m_K2_s": {"300 K": 6.7, "600 K": 6.8, "900 K": 6.0}, "doping_at_that_power_factor_per_cm3": {"300 K": 7e+20, "600 K": 9e+20, "900 K": 1e+21}, "seebeck_coefficient_at_that_power_factor_microvolt_per_K": {"300 K": 179, "600 K": 196, "900 K": 201}, "gap_of_these_bands_eV": 2.48}, "structure": {"cell": {"a": 5.693, "b": 16.42, "c": 7.656}, "sites": [["Ba", "4c", 0, 0.2901, 0.25], ["U", "4c", 0, 0.6216, 0.25], ["Si", "8f", 0, 0.0957, 0.5409], ["O", "4a", 0, 0, 0], ["O", "4c", 0, 0.5115, 0.25], ["O", "4c", 0, 0.733, 0.25], ["O", "4c", 0, 0.8935, 0.25], ["O", "16h", 0.2307, 0.1405, 0.0365]], "relaxed_in": "r²SCAN", "starting_structure": "a calculated one from the Materials Project"}, "ground_state": {"method": "r²SCAN", "program": "dft", "energy_above_hull_meV_per_atom": 6, "magnetic_order": "none"}, "notes_on_the_results": {"notes": ["Those differ slightly, which adds to the error of any difference between the runs, and can by itself fail a check.", "The holes are so heavy that they may hop rather than move in bands, which the calculation assumes.", "The bands have a gap of 2.48 eV, against a gap of 2.73 eV without spin–orbit coupling. r²SCAN puts empty f bands too low and filled ones too high, so these results would be unreliable if the narrow f bands of U lay near a band edge, which this calculation doesn't tell.", "Within 0.3 eV of their top, the valence bands have maxima at the zone-boundary point k = (0.5, 0.5, 0) (one valley) and at the zone-boundary point k = (0.5, 0.5, 0.5) (one valley, 0.05 eV lower). Here k is in the reciprocal axes of the conventional cell. Valleys with a barrier of under 15 meV between them count as one. Where two bands cross, the interpolation can make the crossing look like a valley.", "The sums count the calculated bands' states within 1.2 eV of the band edges, with BoltzTraP2's limit on the Fermi function's argument (fd._FD_XMAX) set to 60. For the second set, our script finds the mean squared velocity at each energy in bins of 0.005 meV, on up to eight randomly shifted k-meshes.", "BoltzTraP2 interpolated the bands from 123 k-points that symmetry leaves distinct, and misses further points near the edges by about 1 meV. The crystal's lattice planes lie up to 8.2 Å apart, so each k-point near a band edge was put on a line of 16 across the zone, at right angles to those planes. As a check, the sums were repeated with lines of half as many, and with a Fourier series that is smoother from one line to the next, each time with other random shifts. That changes the given tables of Seebeck coefficients and conductivities by 5% or less, with a coefficient's size taken as at least 86 μV/K and at most 500.", "The highest power factor is sought among the dopings of 10¹⁷ to 10²¹ per cm³ that give the coefficient the carriers' own sign, and leave the Fermi level within 0.5 eV of the gap. At 900 K it is still rising at one of those limits."]}, "run_times": {"this_property": ["r²SCAN+SOC single point with band energies, 2 runs (24 atoms, 24 k-points): 29 s (bands at 28 k-points) and 42 s (bands at 49 k-points) on 16 vCPUs (AMD EPYC).", "r²SCAN+SOC single point with band energies (24 atoms, 24 k-points, bands at 92 k-points): 9.9 min on 16 vCPUs (Intel Xeon).", "BoltzTraP2, band interpolation and Boltzmann transport, 3 runs (24 atoms, 18 bands): from 17 s to 18 s (both of those: 123 irreducible k-points) on 4 vCPUs (AMD EPYC), summing to 52 s.", "BoltzTraP2, band interpolation and search for valleys (24 atoms, 18 bands, 37 irreducible k-points): 2 s on 4 vCPUs (AMD EPYC).", "Together these used 3.0 vCPU-hours."]}}